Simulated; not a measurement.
{"film": "amorphous In–Ga–Zn oxide (In:Ga:Zn = 1:1:2)", "defect": "an oxygen vacancy", "method": "Plane-wave PAW DFT in VASP 6.6.1, with the potentials In_d, Ga_d_GW, Zn, O and H, at 450 eV, in a periodic amorphous cell of about 72 metal atoms, made self-consistent at the one k-point (¼, ¼, ¼). Each run begins with a rough one in PBEsol, which in a charged cell gives a BRMIX warning, as it starts from neutral atoms. Every run is a single point at a structure that r²SCAN relaxed in our DFT code, in a cell that a learned potential had quenched. A defect's structure is a minimum from a search about one site. It needn't be the lowest there, nor its charge the stable one. The cell has one defect for about 100 O, and a uniform background cancels any charge. Its O are matched to the perfect film's by the least movement, which also names any vacant site, and a distance from the defect is from the nearest of that site and its H. The O K edge is the absorption of X-rays by one O's 1s electron, in the dipole approximation, as the mean of three polarisations. The cell is made self-consistent, without spin, with a whole 1s electron or half of one taken from that O and from the cell, in the meta-GGA r²SCAN or LAK. With that density held, the empty levels are found at four special k-points. A line's energy is its level, plus the cost in total energy of the whole hole in the same functional, plus one constant for each method, which puts crystalline ZnO's highest peak at 537.6 eV, the median of seven published spectra, which span 1.1 eV. Lines are Gaussians, 1 eV wide at half height, and there are no vibrations or excitations of a second electron. Everything is for 528 to 548 eV. The edge is where the cross-section first reaches 0.25 Mb, the mean energy is weighted by it, and a peak is a maximum that stands out by 3% of the highest. An initial-state shift is the depth of r²SCAN's 1s level with no hole, less the mean in the perfect cell. For that, the levels of the half of the atoms that lie furthest from the defect are aligned with the perfect cell's. The O is the hydroxyl's, or at a vacancy the one within 4 Å whose level the vacancy changes most, up or down. It's compared with the O at the same site of the perfect film. A film's spectrum would be the mean over all its O. The initial-state shifts aren't corrected for the charged defect's periodic images or background. In, Ga and Zn count as bonded to O within 2.65, 2.35 and 2.5 Å, and to H within 2.45, 2.2 and 2.25, and H to O within 1.3.", "film's_making": "The film is modelled by 8 cubic, periodic and stoichiometric cells of 162 atoms, with no surface and no hydrogen of their own. A learned potential cooled each from a melt, at 30 K/ps from 1,900 to 700 K, at no pressure. Most compositions were cooled more slowly, but those like this one then tend to crystallise. r²SCAN relaxed the cells to zero pressure, though a cube keeps a shear stress of about 1 GPa, and aged them: it put a vacancy (neutral, and +2) or a proton at each O, or a hydride beside each metal atom, relaxed, undid that and relaxed again, and kept any form that was over 0.04 eV lower with no O–O or metal–metal bond. A wider search can still find lower ones. A sputtered or ALD film isn't made so, and its structure may differ.", "known_errors": "At three sites in r²SCAN with a whole hole, a 3×3×3 mesh in place of the four k-points changed the cross-section by 1% on average, and moved the edge and peaks by at most 0.1 eV, though a faint peak can come or go. No larger cell was tried, and no second code has repeated a spectrum.", "lab_check": "Six measured peaks of crystalline β-Ga₂O₃, In₂O₃ and Mg(OH)₂ were compared with our nearest ones. On the scale that we had fixed beforehand, from the highest peaks of ZnO and MgO, r²SCAN's with a whole hole were 1.0 eV off on average, or 30% of the peaks' spacing, which misses our bar of 15%. That matched different peaks of MgO, so after seeing the spectra we set the scale here on ZnO alone. On it the miss is 0.5 eV (15%) with a whole hole in either functional, which is no fresh test. Half a hole does as well on the oxides, but gives no separate first peak in the hydroxide. The heights weren't checked, and we found no measured spectrum of a film like these or of a defect.", "series": "O K edges: oxygen vacancies in amorphous In–Ga–Zn oxide (In:Ga:Zn = 1:1:2)", "cell": {"name": "cell 7, site 139", "atoms_with_no_defect": "In18 Ga18 Zn36 O90", "side_Å": 12.91, "film's_density_g/cm³": 5.67}, "charge": "+2", "metals_about_the_vacant_site_in_the_perfect_film": "GaZn3", "atoms_within_4_Å_of_the_defect_or_described_below,_by_their_numbers_in_this_cell,_xyz_in_Å": "the vacant site: 0.00 0.00 0.00; Zn 65: -1.81 0.51 -1.22; Zn 69: -0.20 1.58 1.62; O 78: -1.20 1.94 -0.06; Zn 54: 2.05 -0.01 -1.03; Ga 34: -0.79 -1.99 1.65; O 98: 0.91 -1.51 2.11; O 95: -2.29 -0.98 1.55; O 110: -0.40 -2.91 0.05; O 113: 1.63 1.69 -1.88; O 126: 1.18 2.65 0.95; O 94: 1.82 -1.65 -1.94; Zn 40: 0.45 3.06 -0.80; O 144: 3.18 0.07 0.47; O 114: -2.73 -1.14 -1.27; O 119: -0.68 0.70 3.20; Zn 64: 0.30 -2.92 -1.75; O 117: -1.42 1.18 -2.93; Zn 56: 0.42 1.28 -3.47; Ga 20: -3.31 -1.92 0.29; Ga 26: -2.94 2.66 0.20", "O": "atom 78", "is": "the most changed O within 4 Å", "neighbours_(and_how_many_O_each_metal_has)": "Ga at 1.91 Å (4 O), Zn at 1.94 Å (4 O), Zn at 1.99 Å (3 O), Zn at 2.13 Å (4 O)", "from_the_defect_Å": 2.28, "in_the_perfect_film": "Ga at 1.82 Å (4 O), Zn at 2.06 Å (4 O), Zn at 2.06 Å (4 O), Zn at 2.07 Å (4 O)", "moved_from_there_Å": 0.41, "initial-state_shift_in_r²SCAN_eV": 0.71, "of_which_the_change_from_the_perfect_film_eV": 0.89, "absorption_in_the_perfect_film": {"cross-section_in_Mb_at_every_0.5_eV_from_528_eV": {"r²SCAN, whole hole": "0.00 0.00 0.00 0.00 0.00 0.01 0.03 0.09 0.18 0.31 0.47 0.67 0.89 1.06 1.09 0.98 0.85 0.83 0.77 0.71 0.69 0.67 0.71 0.75 0.70 0.62 0.59 0.60 0.54 0.45 0.39 0.42 0.46 0.44 0.40 0.39 0.37 0.35 0.32 0.33 0.38", "r²SCAN, half a hole": "0.00 0.00 0.00 0.00 0.01 0.03 0.07 0.13 0.20 0.28 0.39 0.55 0.76 0.95 1.10 1.07 0.97 0.91 0.86 0.84 0.80 0.82 0.89 0.91 0.85 0.81 0.87 0.83 0.65 0.52 0.52 0.58 0.57 0.53 0.52 0.49 0.45 0.40 0.40 0.46 0.44", "LAK, whole hole": "0.00 0.00 0.00 0.00 0.00 0.01 0.04 0.11 0.21 0.35 0.52 0.70 0.89 1.03 1.04 0.91 0.79 0.78 0.72 0.67 0.65 0.64 0.68 0.70 0.66 0.61 0.58 0.58 0.53 0.44 0.39 0.42 0.46 0.43 0.39 0.37 0.35 0.34 0.32 0.33 0.36"}, "peaks_in_eV_(and_Mb)": {"r²SCAN, whole hole": "534.8 (1.09), 539.5 (0.75), 544.0 (0.46)", "r²SCAN, half a hole": "535.1 (1.12), 539.3 (0.92), 541.2 (0.88), 543.6 (0.59)", "LAK, whole hole": "534.8 (1.05), 539.4 (0.70), 543.9 (0.46)"}, "edge_eV": {"r²SCAN, whole hole": 532.29, "r²SCAN, half a hole": 532.33, "LAK, whole hole": 532.14}, "mean_energy_eV": {"r²SCAN, whole hole": 538.87, "r²SCAN, half a hole": 539.28, "LAK, whole hole": 538.81}}, "absorption_with_the_defect": {"cross-section_in_Mb_at_every_0.5_eV_from_528_eV": {"r²SCAN, whole hole": "0.00 0.00 0.00 0.00 0.00 0.00 0.01 0.05 0.17 0.38 0.62 0.80 0.93 0.96 1.00 1.05 1.01 0.90 0.83 0.78 0.69 0.67 0.65 0.60 0.58 0.53 0.47 0.48 0.53 0.53 0.46 0.36 0.31 0.31 0.31 0.30 0.31 0.34 0.36 0.36 0.36", "r²SCAN, half a hole": "0.00 0.00 0.00 0.00 0.00 0.00 0.03 0.09 0.23 0.39 0.51 0.64 0.76 0.88 1.02 1.12 1.13 1.08 1.06 0.99 0.90 0.85 0.80 0.79 0.76 0.66 0.61 0.66 0.71 0.65 0.52 0.44 0.43 0.41 0.37 0.36 0.39 0.42 0.41 0.38 0.44", "LAK, whole hole": "0.00 0.00 0.00 0.00 0.00 0.00 0.03 0.09 0.25 0.48 0.68 0.79 0.86 0.88 0.97 1.00 0.97 0.86 0.80 0.74 0.65 0.63 0.61 0.56 0.53 0.49 0.46 0.48 0.53 0.53 0.44 0.35 0.30 0.29 0.29 0.28 0.29 0.33 0.36 0.35 0.36"}, "peaks_in_eV_(and_Mb)": {"r²SCAN, whole hole": "535.5 (1.05), 542.3 (0.54)", "r²SCAN, half a hole": "535.8 (1.14), 542.0 (0.71), 546.6 (0.42)", "LAK, whole hole": "535.4 (1.00), 542.2 (0.54)"}, "edge_eV": {"r²SCAN, whole hole": 532.22, "r²SCAN, half a hole": 532.07, "LAK, whole hole": 532.0}, "mean_energy_eV": {"r²SCAN, whole hole": 538.59, "r²SCAN, half a hole": 538.93, "LAK, whole hole": 538.5}}, "change_from_the_perfect_film_eV": {"edge": {"r²SCAN, whole hole": -0.07, "r²SCAN, half a hole": -0.26, "LAK, whole hole": -0.14}, "mean energy": {"r²SCAN, whole hole": -0.27, "r²SCAN, half a hole": -0.35, "LAK, whole hole": -0.31}}, "run_times": ["r²SCAN ground state, with core levels and field gradients, in VASP, 2 runs (161 to 162 atoms): 710 to 869 s each on 16 vCPUs (AMD EPYC).", "r²SCAN single point with a core hole, and its absorption at that density, in VASP, 2 runs (161 to 162 atoms): 2,065 to 2,983 s each on 16 vCPUs (AMD EPYC, Intel Xeon).", "r²SCAN single point with half a core hole, and its absorption at that density, in VASP, 2 runs (161 to 162 atoms): 2,288 to 3,261 s each on 16 vCPUs (AMD EPYC).", "LAK single point with a core hole, and its absorption at that density, in VASP, 2 runs (161 to 162 atoms): 2,383 to 2,404 s each on 16 vCPUs (AMD EPYC, Intel Xeon).", "LAK ground state, with core levels and field gradients, in VASP, 2 runs (161 to 162 atoms): 701 to 796 s each on 16 vCPUs (AMD EPYC)."]}